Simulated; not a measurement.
{"formula": "Na2TlFeO4", "space_group": "P2/m", "property": "band gap", "method": {"name": "HSE06, without phonons or spin–orbit coupling, but for the values that name the coupling", "program": "dft", "known_error": "In our tests on 44 magnetic insulators of 3d metals, HSE06 missed the measured gap, mostly an edge of absorption, by 0.7 eV on average, and was usually too wide."}, "notes": ["Whether the gap is direct is judged in the zone of the magnetic cell, which is twice as large as the crystal's primitive cell and folds its bands.", "Excitations within a partly filled d shell can absorb light far below this gap.", "That is with the moments along c, and is only an estimate, since a magnet's band edges may be other states in the two methods.", "The remaining notes are on the crystal's structure and ground state.", "r²SCAN+U can choose the wrong magnetic order, or give one to a crystal that really has none."], "values": {"band_gap_eV": 2.64, "gap_type": "indirect", "least_direct_gap_eV": 2.68, "band_gap_with_spin_orbit_eV": 2.65, "sizes_of_the_largest_moments_within_atomic_spheres_μB": {"Fe": 4.08, "O": 0.2}}, "structure": {"cell": {"a": 5.596, "b": 3.191, "c": 5.723, "beta": 109.08}, "sites": [["Na", "1a", 0, 0, 0], ["Na", "1e", 0.5, 0.5, 0], ["Tl", "1f", 0, 0.5, 0.5], ["Fe", "1g", 0.5, 0, 0.5], ["O", "2m", 0.2671, 0, 0.7159], ["O", "2n", 0.2847, 0.5, 0.2912]], "relaxed_in": "r²SCAN+U (U = 2.5 eV on Fe)", "starting_structure": "a calculated one from the Alexandria database"}, "ground_state": {"method": "r²SCAN+U", "program": "dft", "energy_above_hull_meV_per_atom": 54, "band_gap_eV": 1.68, "band_gap_with_spin_orbit_eV": 1.69, "magnetic_order": "antiferromagnetic"}, "notes_on_the_results": {"notes": ["The gap with spin–orbit coupling is HSE06's, plus the 0.01 eV that the coupling adds to the gap in r²SCAN+U on this structure."]}, "run_times": {"this_property": ["HSE06 single point with band energies (16 atoms, 48 k-points, bands at 6 k-points, spin-polarised): 41 s on 16 vCPUs (Intel Xeon)."]}}